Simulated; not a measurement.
{"material": "amorphous Ta₀.₆Ti₀.₄O₁.₉₇N₀.₂₂ on 4H-SiC", "family": "amorphous insulators on GaN and silicon carbide", "design": {"channel": "4H-SiC", "host": "Ta", "guest": "Ti", "share": 0.4, "nitrogen": 0.1}, "what": "one periodic stack of amorphous Ta₀.₆Ti₀.₄O₁.₉₇N₀.₂₂ and 4H-SiC(0001), with two interfaces", "formula": "Ta18Ti12C120H24N8O69Si120", "method": "Quenched from the melt with the learned potential PET-MAD, and partly relaxed in r²SCAN with the channel's inner planes held. The barriers use this stack's line-up, HSE06 edges for the channel, and dielectric-dependent PBE0 edges for the vibrating glass. The channel is two mirrored halves, whose backs are capped with hydrogen and face each other across a gap.", "check_against_measurements": {"summary": "Barriers for holes were compared with 18 photoemission values from three groups, mostly of simple oxides on GaN. A change of insulator within one group's values was 0.63 eV off, against 1.03 eV for predicting no change, but among the metal oxides alone it was hardly better than predicting no change. Barriers for electrons failed the same check (1.6 eV off, no better than no change), and oxynitrides, the interface's own dipole and the other properties are unchecked.", "properties": {"barrier for holes": {"bar": "missed, with an error in a change of 0.63 eV, where 0.5 was allowed and predicting no change gives 1.03", "least_change_taken_as_resolved": "0.65 eV"}}, "failed": {"barrier for electrons": "an error in a change of 1.63 eV, against a bar of 0.50 and 1.60 for predicting no change"}}, "caveats": ["The hybrid's gaps of these glasses can miss those of real films by about 2 eV either way. Silica's is 9.9 eV against a measured 8.9 (Afanas'ev and Stesmans, 2000), and MgO's barriers on GaN are 2.3 eV for holes and 0.1 for electrons, against a measured 1.2 and 2.8 (Supardan and colleagues, 2019)."], "caution": "Some of these results are doubtful; see the notes after them.", "quench_ps": 13.8, "barriers_ev": {"electrons": 0.128, "holes": 1.307}, "r2scan_gap_at_one_k_point_ev": 2.084, "largest_force_left_ev_angstrom": 0.082, "structure_from_learned_potential": {"lattice_angstrom": [[9.228, 5.328, 0.0], [-9.228, 5.328, 0.0], [0.0, 0.0, 46.483]], "sites_fractional": [["Si", 0.0047, 0.5101, 0.5907], ["Si", 0.1704, 0.8437, 0.5865], ["Si", 0.9987, 0.0042, 0.5891], ["Si", 0.1673, 0.3372, 0.5917], ["Si", 0.3336, 0.6738, 0.5883], ["Si", 0.3357, 0.176, 0.588], ["Si", 0.5054, 0.5052, 0.5892], ["Si", 0.664, 0.8309, 0.5903], ["Si", 0.5035, 0.0046, 0.589], ["Si", 0.6635, 0.3342, 0.5912], ["Si", 0.8415, 0.6741, 0.5905], ["Si", 0.8291, 0.1705, 0.5915], ["C", 0.1673, 0.6723, 0.5748], ["C", 0.3391, 0.009, 0.5754], ["C", 0.1656, 0.1712, 0.5761], ["C", 0.3348, 0.5037, 0.5773], ["C", 0.5023, 0.8373, 0.5755], ["C", 0.503, 0.3396, 0.5752], ["C", 0.6722, 0.6703, 0.5763], ["C", 0.8299, 0.0029, 0.5773], ["C", 0.6673, 0.1714, 0.5759], ["C", 0.8341, 0.5028, 0.5777], ["C", 0.0006, 0.8392, 0.5749], ["C", 0.0005, 0.338, 0.5784], ["Si", 0.1663, 0.667, 0.5349], ["Si", 0.3349, 0.0019, 0.535], ["Si", 0.1662, 0.1677, 0.5355], ["Si", 0.3333, 0.5, 0.5359], ["Si", 0.5008, 0.8342, 0.5352], ["Si", 0.501, 0.3346, 0.5352], ["Si", 0.668, 0.6672, 0.5356], ["Si", 0.8321, 0.0005, 0.536], ["Si", 0.6669, 0.1676, 0.5356], ["Si", 0.8331, 0.5002, 0.5362], ["Si", 0.9993, 0.834, 0.5349], ["Si", 0.9998, 0.334, 0.5365], ["C", 0.1667, 0.5, 0.522], ["C", 0.3333, 0.8333, 0.522], ["C", 0.1667, 1.0, 0.522], ["C", 0.3333, 0.3333, 0.522], ["C", 0.5, 0.6667, 0.522], ["C", 0.5, 0.1667, 0.522], ["C", 0.6667, 0.5, 0.522], ["C", 0.8333, 0.8333, 0.522], ["C", 0.6667, 1.0, 0.522], ["C", 0.8333, 0.3333, 0.522], ["C", 0.0, 0.6667, 0.522], ["C", 0.0, 0.1667, 0.522], ["Si", 0.1667, 0.5, 0.4812], ["Si", 0.3333, 0.8333, 0.4812], ["Si", 0.1667, 1.0, 0.4812], ["Si", 0.3333, 0.3333, 0.4812], ["Si", 0.5, 0.6667, 0.4812], ["Si", 0.5, 0.1667, 0.4812], ["Si", 0.6667, 0.5, 0.4812], ["Si", 0.8333, 0.8333, 0.4812], ["Si", 0.6667, 1.0, 0.4812], ["Si", 0.8333, 0.3333, 0.4812], ["Si", 0.0, 0.6667, 0.4812], ["Si", 0.0, 0.1667, 0.4812], ["C", 0.1667, 0.6667, 0.4677], ["C", 0.3333, 0.0, 0.4677], ["C", 0.1667, 0.1667, 0.4677], ["C", 0.3333, 0.5, 0.4677], ["C", 0.5, 0.8333, 0.4677], ["C", 0.5, 0.3333, 0.4677], ["C", 0.6667, 0.6667, 0.4677], ["C", 0.8333, 0.0, 0.4677], ["C", 0.6667, 0.1667, 0.4677], ["C", 0.8333, 0.5, 0.4677], ["C", 0.0, 0.8333, 0.4677], ["C", 0.0, 0.3333, 0.4677], ["Si", 0.1667, 0.6667, 0.427], ["Si", 0.3333, 0.0, 0.427], ["Si", 0.1667, 0.1667, 0.427], ["Si", 0.3333, 0.5, 0.427], ["Si", 0.5, 0.8333, 0.427], ["Si", 0.5, 0.3333, 0.427], ["Si", 0.6667, 0.6667, 0.427], ["Si", 0.8333, 0.0, 0.427], ["Si", 0.6667, 0.1667, 0.427], ["Si", 0.8333, 0.5, 0.427], ["Si", 0.0, 0.8333, 0.427], ["Si", 0.0, 0.3333, 0.427], ["C", 1.0, 0.5, 0.4136], ["C", 0.1667, 0.8333, 0.4136], ["C", 0.0, 0.0, 0.4136], ["C", 0.1667, 0.3333, 0.4136], ["C", 0.3333, 0.6667, 0.4136], ["C", 0.3333, 0.1667, 0.4136], ["C", 0.5, 0.5, 0.4136], ["C", 0.6667, 0.8333, 0.4136], ["C", 0.5, 1.0, 0.4136], ["C", 0.6667, 0.3333, 0.4136], ["C", 0.8333, 0.6667, 0.4136], ["C", 0.8333, 0.1667, 0.4136], ["Si", 1.0, 0.5, 0.3729], ["Si", 0.1667, 0.8333, 0.3729], ["Si", 0.0, 0.0, 0.3729], ["Si", 0.1667, 0.3333, 0.3729], ["Si", 0.3333, 0.6667, 0.3729], ["Si", 0.3333, 0.1667, 0.3729], ["Si", 0.5, 0.5, 0.3729], ["Si", 0.6667, 0.8333, 0.3729], ["Si", 0.5, 1.0, 0.3729], ["Si", 0.6667, 0.3333, 0.3729], ["Si", 0.8333, 0.6667, 0.3729], ["Si", 0.8333, 0.1667, 0.3729], ["C", 0.1667, 0.6667, 0.3593], ["C", 0.3333, 0.0, 0.3593], ["C", 0.1667, 0.1667, 0.3593], ["C", 0.3333, 0.5, 0.3593], ["C", 0.5, 0.8333, 0.3593], ["C", 0.5, 0.3333, 0.3593], ["C", 0.6667, 0.6667, 0.3593], ["C", 0.8333, 0.0, 0.3593], ["C", 0.6667, 0.1667, 0.3593], ["C", 0.8333, 0.5, 0.3593], ["C", 0.0, 0.8333, 0.3593], ["C", 0.0, 0.3333, 0.3593], ["H", 0.1667, 0.6667, 0.3363], ["H", 0.3333, 0.0, 0.3363], ["H", 0.1667, 0.1667, 0.3363], ["H", 0.3333, 0.5, 0.3363], ["H", 0.5, 0.8333, 0.3363], ["H", 0.5, 0.3333, 0.3363], ["H", 0.6667, 0.6667, 0.3363], ["H", 0.8333, 0.0, 0.3363], ["H", 0.6667, 0.1667, 0.3363], ["H", 0.8333, 0.5, 0.3363], ["H", 0.0, 0.8333, 0.3363], ["H", 0.0, 0.3333, 0.3363], ["Si", 0.9992, 0.4977, 0.0015], ["Si", 0.1664, 0.8344, 0.0014], ["Si", 1.0, 0.0061, 0.9987], ["Si", 0.1664, 0.3331, 0.0011], ["Si", 0.3328, 0.6638, 0.9981], ["Si", 0.3349, 0.1719, 0.9996], ["Si", 0.4986, 0.5026, 0.9992], ["Si", 0.6701, 0.8376, 0.0003], ["Si", 0.5009, 0.0048, 0.9992], ["Si", 0.6654, 0.3346, 0.0014], ["Si", 0.8318, 0.6678, 0.0018], ["Si", 0.8298, 0.1656, 0.0016], ["C", 0.1671, 0.6668, 0.0132], ["C", 0.3329, 0.0023, 0.0127], ["C", 0.1677, 0.1667, 0.0136], ["C", 0.3329, 0.501, 0.0139], ["C", 0.4989, 0.835, 0.0118], ["C", 0.4992, 0.3365, 0.0138], ["C", 0.6661, 0.668, 0.0134], ["C", 0.835, 0.0021, 0.0146], ["C", 0.6646, 0.1676, 0.0145], ["C", 0.8339, 0.5014, 0.0141], ["C", 0.9996, 0.8366, 0.0131], ["C", 0.9985, 0.3329, 0.0139], ["Si", 0.1673, 0.6666, 0.0541], ["Si", 0.3335, 0.0007, 0.054], ["Si", 0.167, 0.1664, 0.0541], ["Si", 0.3336, 0.5004, 0.0541], ["Si", 0.4996, 0.8337, 0.0534], ["Si", 0.4992, 0.3339, 0.0542], ["Si", 0.6662, 0.6667, 0.0542], ["Si", 0.8339, 0.0003, 0.0545], ["Si", 0.6659, 0.1662, 0.0546], ["Si", 0.8334, 0.5001, 0.0546], ["Si", 0.9999, 0.8345, 0.0541], ["Si", 0.9998, 0.3332, 0.0545], ["C", 0.1667, 0.5, 0.0676], ["C", 0.3333, 0.8333, 0.0676], ["C", 0.1667, 1.0, 0.0676], ["C", 0.3333, 0.3333, 0.0676], ["C", 0.5, 0.6667, 0.0676], ["C", 0.5, 0.1667, 0.0676], ["C", 0.6667, 0.5, 0.0676], ["C", 0.8333, 0.8333, 0.0676], ["C", 0.6667, 1.0, 0.0676], ["C", 0.8333, 0.3333, 0.0676], ["C", 0.0, 0.6667, 0.0676], ["C", 0.0, 0.1667, 0.0676], ["Si", 0.1667, 0.5, 0.1083], ["Si", 0.3333, 0.8333, 0.1083], ["Si", 0.1667, 1.0, 0.1083], ["Si", 0.3333, 0.3333, 0.1083], ["Si", 0.5, 0.6667, 0.1083], ["Si", 0.5, 0.1667, 0.1083], ["Si", 0.6667, 0.5, 0.1083], ["Si", 0.8333, 0.8333, 0.1083], ["Si", 0.6667, 1.0, 0.1083], ["Si", 0.8333, 0.3333, 0.1083], ["Si", 0.0, 0.6667, 0.1083], ["Si", 0.0, 0.1667, 0.1083], ["C", 0.1667, 0.6667, 0.1219], ["C", 0.3333, 0.0, 0.1219], ["C", 0.1667, 0.1667, 0.1219], ["C", 0.3333, 0.5, 0.1219], ["C", 0.5, 0.8333, 0.1219], ["C", 0.5, 0.3333, 0.1219], ["C", 0.6667, 0.6667, 0.1219], ["C", 0.8333, 0.0, 0.1219], ["C", 0.6667, 0.1667, 0.1219], ["C", 0.8333, 0.5, 0.1219], ["C", 0.0, 0.8333, 0.1219], ["C", 0.0, 0.3333, 0.1219], ["Si", 0.1667, 0.6667, 0.1625], ["Si", 0.3333, 0.0, 0.1625], ["Si", 0.1667, 0.1667, 0.1625], ["Si", 0.3333, 0.5, 0.1625], ["Si", 0.5, 0.8333, 0.1625], ["Si", 0.5, 0.3333, 0.1625], ["Si", 0.6667, 0.6667, 0.1625], ["Si", 0.8333, 0.0, 0.1625], ["Si", 0.6667, 0.1667, 0.1625], ["Si", 0.8333, 0.5, 0.1625], ["Si", 0.0, 0.8333, 0.1625], ["Si", 0.0, 0.3333, 0.1625], ["C", 1.0, 0.5, 0.1759], ["C", 0.1667, 0.8333, 0.1759], ["C", 0.0, 0.0, 0.1759], ["C", 0.1667, 0.3333, 0.1759], ["C", 0.3333, 0.6667, 0.1759], ["C", 0.3333, 0.1667, 0.1759], ["C", 0.5, 0.5, 0.1759], ["C", 0.6667, 0.8333, 0.1759], ["C", 0.5, 1.0, 0.1759], ["C", 0.6667, 0.3333, 0.1759], ["C", 0.8333, 0.6667, 0.1759], ["C", 0.8333, 0.1667, 0.1759], ["Si", 1.0, 0.5, 0.2167], ["Si", 0.1667, 0.8333, 0.2167], ["Si", 0.0, 0.0, 0.2167], ["Si", 0.1667, 0.3333, 0.2167], ["Si", 0.3333, 0.6667, 0.2167], ["Si", 0.3333, 0.1667, 0.2167], ["Si", 0.5, 0.5, 0.2167], ["Si", 0.6667, 0.8333, 0.2167], ["Si", 0.5, 1.0, 0.2167], ["Si", 0.6667, 0.3333, 0.2167], ["Si", 0.8333, 0.6667, 0.2167], ["Si", 0.8333, 0.1667, 0.2167], ["C", 0.1667, 0.6667, 0.2302], ["C", 0.3333, 0.0, 0.2302], ["C", 0.1667, 0.1667, 0.2302], ["C", 0.3333, 0.5, 0.2302], ["C", 0.5, 0.8333, 0.2302], ["C", 0.5, 0.3333, 0.2302], ["C", 0.6667, 0.6667, 0.2302], ["C", 0.8333, 0.0, 0.2302], ["C", 0.6667, 0.1667, 0.2302], ["C", 0.8333, 0.5, 0.2302], ["C", 0.0, 0.8333, 0.2302], ["C", 0.0, 0.3333, 0.2302], ["H", 0.1667, 0.6667, 0.2533], ["H", 0.3333, 0.0, 0.2533], ["H", 0.1667, 0.1667, 0.2533], ["H", 0.3333, 0.5, 0.2533], ["H", 0.5, 0.8333, 0.2533], ["H", 0.5, 0.3333, 0.2533], ["H", 0.6667, 0.6667, 0.2533], ["H", 0.8333, 0.0, 0.2533], ["H", 0.6667, 0.1667, 0.2533], ["H", 0.8333, 0.5, 0.2533], ["H", 0.0, 0.8333, 0.2533], ["H", 0.0, 0.3333, 0.2533], ["Ta", 0.6926, 0.0792, 0.7786], ["O", 0.8737, 0.6914, 0.6261], ["O", 0.0025, 0.1496, 0.6769], ["O", 0.3411, 0.2045, 0.6224], ["O", 0.9977, 0.7021, 0.9084], ["Ta", 0.8339, 0.6017, 0.7713], ["O", 0.5923, 0.6363, 0.7096], ["O", 0.8186, 0.0416, 0.8088], ["O", 0.9542, 0.8739, 0.8572], ["Ti", 0.9512, 0.9755, 0.6618], ["O", 0.8106, 0.858, 0.9139], ["O", 0.2617, 0.5732, 0.7858], ["O", 0.5808, 0.3542, 0.7189], ["O", 0.6433, 0.9854, 0.9172], ["Ti", 0.2742, 0.0174, 0.6791], ["O", 0.4995, 0.0305, 0.9639], ["O", 0.8541, 0.2606, 0.7842], ["O", 0.726, 0.9605, 0.7534], ["O", 0.9459, 0.6114, 0.681], ["O", 0.4515, 0.8773, 0.8689], ["O", 0.7647, 0.6434, 0.8078], ["O", 0.78, 0.8241, 0.6733], ["N", 0.6375, 0.3117, 0.6279], ["Ta", 0.6051, 0.6641, 0.6583], ["O", 0.8127, 0.7489, 0.7522], ["O", 0.8135, 0.1522, 0.9669], ["O", 0.3554, 0.2863, 0.8682], ["O", 0.0236, 0.5491, 0.6257], ["Ti", 0.6197, 0.5904, 0.8329], ["Ta", 0.1815, 0.117, 0.8618], ["Ti", 0.1461, 0.6107, 0.8058], ["Ti", 0.1393, 0.2072, 0.9348], ["O", 0.656, 0.3304, 0.9668], ["Ta", 0.4881, 0.9626, 0.7185], ["O", 0.6451, 0.3358, 0.9134], ["Ti", 0.8327, 0.9567, 0.8429], ["O", 0.4985, 0.5133, 0.9644], ["O", 0.3321, 0.6945, 0.6227], ["Ta", 0.7669, 0.4604, 0.6975], ["N", 0.3971, 0.4438, 0.674], ["Ta", 0.7974, 0.0126, 0.9389], ["O", 0.5115, 0.0004, 0.6248], ["Ta", 0.6365, 0.7556, 0.7423], ["O", 0.1496, 0.2903, 0.7875], ["O", 0.989, 0.0056, 0.6239], ["Ta", 0.4114, 0.9617, 0.8386], ["O", 0.3241, 0.4655, 0.7382], ["Ta", 0.5072, 0.1849, 0.9413], ["N", 0.1205, 0.0462, 0.9018], ["Ta", 0.9997, 0.2506, 0.8116], ["Ti", 0.1746, 0.3159, 0.6661], ["O", 0.6585, 0.5028, 0.6693], ["N", 0.4577, 0.7767, 0.7277], ["O", 0.768, 0.3019, 0.6822], ["O", 0.7732, 0.0199, 0.8695], ["Ta", 0.3664, 0.5656, 0.7025], ["Ti", 0.6642, 0.1799, 0.6496], ["O", 0.9959, 0.5028, 0.9651], ["Ti", 0.5382, 0.2772, 0.7536], ["O", 0.6803, 0.4054, 0.7767], ["O", 0.1726, 0.4603, 0.688], ["Ta", 0.997, 0.6605, 0.9476], ["Ti", 0.3927, 0.5517, 0.9366], ["O", 0.6409, 0.4797, 0.8612], ["O", 0.3268, 0.6468, 0.9633], ["O", 0.0699, 0.899, 0.671], ["O", 0.4722, 0.156, 0.6686], ["O", 0.3489, 0.1818, 0.9635], ["N", 0.5723, 0.1081, 0.7503], ["O", 0.4058, 0.1239, 0.9068], ["O", 0.3192, 0.9835, 0.7149], ["N", 0.0452, 0.1527, 0.8422], ["O", 0.6545, 0.7657, 0.85], ["N", 0.4693, 0.7175, 0.6713], ["O", 0.0002, 0.0219, 0.9635], ["O", 0.2567, 0.8207, 0.6674], ["O", 0.4421, 0.4816, 0.8167], ["O", 0.5683, 0.9958, 0.6812], ["O", 0.9689, 0.1704, 0.9209], ["O", 0.5208, 0.5065, 0.6248], ["Ta", 0.465, 0.3213, 0.6529], ["O", 0.2623, 0.016, 0.8432], ["O", 0.1714, 0.8596, 0.6209], ["Ti", 0.5871, 0.8387, 0.8866], ["O", 0.2806, 0.3693, 0.9185], ["O", 0.2634, 0.7817, 0.824], ["O", 0.1612, 0.3236, 0.9667], ["O", 0.5496, 0.1678, 0.8536], ["Ta", 0.0414, 0.7094, 0.6477], ["Ta", 0.5362, 0.2934, 0.8786], ["O", 0.3907, 0.2928, 0.7694], ["O", 0.6443, 0.7981, 0.6251], ["O", 0.6894, 0.8535, 0.9659], ["Ta", 0.9647, 0.8598, 0.8963], ["O", 0.1517, 0.8176, 0.965], ["O", 0.8456, 0.6654, 0.9654], ["O", 0.5379, 0.6372, 0.772], ["O", 0.0141, 0.6417, 0.7856], ["N", 0.4939, 0.6773, 0.9079], ["O", 0.1661, 0.339, 0.6272], ["Ta", 0.3498, 0.4468, 0.7787], ["O", 0.8554, 0.5315, 0.734], ["Ti", 0.4199, 0.8326, 0.6505], ["O", 0.2587, 0.1821, 0.6744], ["O", 0.8051, 0.1713, 0.6266], ["O", 0.048, 0.435, 0.8262], ["O", 0.5444, 0.0056, 0.8079]]}, "structure_after_r2scan": {"lattice_angstrom": [[9.228, 5.328, 0.0], [-9.228, 5.328, 0.0], [0.0, 0.0, 46.483]], "sites_fractional": [["Si", 0.0039, 0.5051, 0.59], ["Si", 0.1692, 0.8386, 0.5867], ["Si", 0.9982, 0.9996, 0.5891], ["Si", 0.1663, 0.3326, 0.5912], ["Si", 0.3326, 0.6695, 0.588], ["Si", 0.3342, 0.1708, 0.5875], ["Si", 0.5044, 0.5003, 0.5892], ["Si", 0.6631, 0.826, 0.5904], ["Si", 0.5028, 0.9989, 0.589], ["Si", 0.6623, 0.3288, 0.5909], ["Si", 0.8405, 0.6694, 0.5902], ["Si", 0.8291, 0.1662, 0.5911], ["C", 0.1666, 0.6685, 0.5746], ["C", 0.3381, 0.0042, 0.5757], ["C", 0.1646, 0.167, 0.576], ["C", 0.3343, 0.5, 0.5773], ["C", 0.5017, 0.8329, 0.5754], ["C", 0.5018, 0.3351, 0.5751], ["C", 0.6714, 0.6661, 0.5764], ["C", 0.8296, 0.9988, 0.5774], ["C", 0.6665, 0.1666, 0.5758], ["C", 0.8329, 0.4984, 0.5776], ["C", 0.0001, 0.8353, 0.575], ["C", 0.9999, 0.3342, 0.5781], ["Si", 0.1662, 0.6665, 0.5348], ["Si", 0.3348, 0.001, 0.5351], ["Si", 0.1659, 0.1668, 0.5354], ["Si", 0.3333, 0.4994, 0.5359], ["Si", 0.5008, 0.8336, 0.5352], ["Si", 0.501, 0.3339, 0.5351], ["Si", 0.668, 0.6666, 0.5356], ["Si", 0.8319, 0.9996, 0.5361], ["Si", 0.6666, 0.1667, 0.5355], ["Si", 0.8328, 0.4994, 0.5361], ["Si", 0.9993, 0.8334, 0.535], ["Si", 0.9997, 0.3333, 0.5363], ["C", 0.1667, 0.5, 0.522], ["C", 0.3333, 0.8333, 0.522], ["C", 0.1667, 1.0, 0.522], ["C", 0.3333, 0.3333, 0.522], ["C", 0.5, 0.6667, 0.522], ["C", 0.5, 0.1667, 0.522], ["C", 0.6667, 0.5, 0.522], ["C", 0.8333, 0.8333, 0.522], ["C", 0.6667, 1.0, 0.522], ["C", 0.8333, 0.3333, 0.522], ["C", 0.0, 0.6667, 0.522], ["C", 0.0, 0.1667, 0.522], ["Si", 0.1667, 0.5, 0.4812], ["Si", 0.3333, 0.8333, 0.4812], ["Si", 0.1667, 1.0, 0.4812], ["Si", 0.3333, 0.3333, 0.4812], ["Si", 0.5, 0.6667, 0.4812], ["Si", 0.5, 0.1667, 0.4812], ["Si", 0.6667, 0.5, 0.4812], ["Si", 0.8333, 0.8333, 0.4812], ["Si", 0.6667, 1.0, 0.4812], ["Si", 0.8333, 0.3333, 0.4812], ["Si", 0.0, 0.6667, 0.4812], ["Si", 0.0, 0.1667, 0.4812], ["C", 0.1667, 0.6667, 0.4677], ["C", 0.3333, 0.0, 0.4677], ["C", 0.1667, 0.1667, 0.4677], ["C", 0.3333, 0.5, 0.4677], ["C", 0.5, 0.8333, 0.4677], ["C", 0.5, 0.3333, 0.4677], ["C", 0.6667, 0.6667, 0.4677], ["C", 0.8333, 0.0, 0.4677], ["C", 0.6667, 0.1667, 0.4677], ["C", 0.8333, 0.5, 0.4677], ["C", 0.0, 0.8333, 0.4677], ["C", 0.0, 0.3333, 0.4677], ["Si", 0.1667, 0.6667, 0.427], ["Si", 0.3333, 0.0, 0.427], ["Si", 0.1667, 0.1667, 0.427], ["Si", 0.3333, 0.5, 0.427], ["Si", 0.5, 0.8333, 0.427], ["Si", 0.5, 0.3333, 0.427], ["Si", 0.6667, 0.6667, 0.427], ["Si", 0.8333, 0.0, 0.427], ["Si", 0.6667, 0.1667, 0.427], ["Si", 0.8333, 0.5, 0.427], ["Si", 0.0, 0.8333, 0.427], ["Si", 0.0, 0.3333, 0.427], ["C", 1.0, 0.5, 0.4136], ["C", 0.1667, 0.8333, 0.4136], ["C", 0.0, 0.0, 0.4136], ["C", 0.1667, 0.3333, 0.4136], ["C", 0.3333, 0.6667, 0.4136], ["C", 0.3333, 0.1667, 0.4136], ["C", 0.5, 0.5, 0.4136], ["C", 0.6667, 0.8333, 0.4136], ["C", 0.5, 1.0, 0.4136], ["C", 0.6667, 0.3333, 0.4136], ["C", 0.8333, 0.6667, 0.4136], ["C", 0.8333, 0.1667, 0.4136], ["Si", 1.0, 0.5, 0.3729], ["Si", 0.1667, 0.8333, 0.3729], ["Si", 0.0, 0.0, 0.3729], ["Si", 0.1667, 0.3333, 0.3729], ["Si", 0.3333, 0.6667, 0.3729], ["Si", 0.3333, 0.1667, 0.3729], ["Si", 0.5, 0.5, 0.3729], ["Si", 0.6667, 0.8333, 0.3729], ["Si", 0.5, 1.0, 0.3729], ["Si", 0.6667, 0.3333, 0.3729], ["Si", 0.8333, 0.6667, 0.3729], ["Si", 0.8333, 0.1667, 0.3729], ["C", 0.1667, 0.6667, 0.3593], ["C", 0.3333, 0.0, 0.3593], ["C", 0.1667, 0.1667, 0.3593], ["C", 0.3333, 0.5, 0.3593], ["C", 0.5, 0.8333, 0.3593], ["C", 0.5, 0.3333, 0.3593], ["C", 0.6667, 0.6667, 0.3593], ["C", 0.8333, 0.0, 0.3593], ["C", 0.6667, 0.1667, 0.3593], ["C", 0.8333, 0.5, 0.3593], ["C", 0.0, 0.8333, 0.3593], ["C", 0.0, 0.3333, 0.3593], ["H", 0.1667, 0.6667, 0.3363], ["H", 0.3333, 0.0, 0.3363], ["H", 0.1667, 0.1667, 0.3363], ["H", 0.3333, 0.5, 0.3363], ["H", 0.5, 0.8333, 0.3363], ["H", 0.5, 0.3333, 0.3363], ["H", 0.6667, 0.6667, 0.3363], ["H", 0.8333, 0.0, 0.3363], ["H", 0.6667, 0.1667, 0.3363], ["H", 0.8333, 0.5, 0.3363], ["H", 0.0, 0.8333, 0.3363], ["H", 0.0, 0.3333, 0.3363], ["Si", 0.9984, 0.4947, 0.0016], ["Si", 0.1664, 0.8324, 0.0014], ["Si", 0.9992, 0.0029, 0.9988], ["Si", 0.1664, 0.3309, 0.0002], ["Si", 0.3314, 0.6602, 0.9981], ["Si", 0.3337, 0.1686, 0.9998], ["Si", 0.4981, 0.4995, 0.9995], ["Si", 0.6695, 0.8349, 0.0], ["Si", 0.5001, 0.0009, 0.9994], ["Si", 0.6632, 0.3312, 0.0009], ["Si", 0.8319, 0.6655, 0.0016], ["Si", 0.8289, 0.1633, 0.001], ["C", 0.1665, 0.6646, 0.0132], ["C", 0.3327, 0.9998, 0.0129], ["C", 0.1668, 0.1649, 0.0133], ["C", 0.3322, 0.4981, 0.0138], ["C", 0.4983, 0.8318, 0.0117], ["C", 0.4984, 0.3338, 0.0138], ["C", 0.666, 0.6659, 0.0132], ["C", 0.834, 0.0, 0.0143], ["C", 0.6645, 0.1655, 0.0142], ["C", 0.8322, 0.4982, 0.0138], ["C", 0.9995, 0.8345, 0.013], ["C", 0.9985, 0.3301, 0.0135], ["Si", 0.1671, 0.6661, 0.0541], ["Si", 0.3333, 0.0001, 0.054], ["Si", 0.1668, 0.1663, 0.054], ["Si", 0.3332, 0.4997, 0.054], ["Si", 0.4995, 0.833, 0.0533], ["Si", 0.4991, 0.3334, 0.0542], ["Si", 0.6663, 0.6664, 0.0541], ["Si", 0.8337, 0.0, 0.0543], ["Si", 0.666, 0.166, 0.0544], ["Si", 0.8328, 0.4993, 0.0545], ["Si", 0.9998, 0.8342, 0.0541], ["Si", 0.9998, 0.3326, 0.0543], ["C", 0.1667, 0.5, 0.0676], ["C", 0.3333, 0.8333, 0.0676], ["C", 0.1667, 1.0, 0.0676], ["C", 0.3333, 0.3333, 0.0676], ["C", 0.5, 0.6667, 0.0676], ["C", 0.5, 0.1667, 0.0676], ["C", 0.6667, 0.5, 0.0676], ["C", 0.8333, 0.8333, 0.0676], ["C", 0.6667, 1.0, 0.0676], ["C", 0.8333, 0.3333, 0.0676], ["C", 0.0, 0.6667, 0.0676], ["C", 0.0, 0.1667, 0.0676], ["Si", 0.1667, 0.5, 0.1083], ["Si", 0.3333, 0.8333, 0.1083], ["Si", 0.1667, 1.0, 0.1083], ["Si", 0.3333, 0.3333, 0.1083], ["Si", 0.5, 0.6667, 0.1083], ["Si", 0.5, 0.1667, 0.1083], ["Si", 0.6667, 0.5, 0.1083], ["Si", 0.8333, 0.8333, 0.1083], ["Si", 0.6667, 1.0, 0.1083], ["Si", 0.8333, 0.3333, 0.1083], ["Si", 0.0, 0.6667, 0.1083], ["Si", 0.0, 0.1667, 0.1083], ["C", 0.1667, 0.6667, 0.1219], ["C", 0.3333, 0.0, 0.1219], ["C", 0.1667, 0.1667, 0.1219], ["C", 0.3333, 0.5, 0.1219], ["C", 0.5, 0.8333, 0.1219], ["C", 0.5, 0.3333, 0.1219], ["C", 0.6667, 0.6667, 0.1219], ["C", 0.8333, 0.0, 0.1219], ["C", 0.6667, 0.1667, 0.1219], ["C", 0.8333, 0.5, 0.1219], ["C", 0.0, 0.8333, 0.1219], ["C", 0.0, 0.3333, 0.1219], ["Si", 0.1667, 0.6667, 0.1625], ["Si", 0.3333, 0.0, 0.1625], ["Si", 0.1667, 0.1667, 0.1625], ["Si", 0.3333, 0.5, 0.1625], ["Si", 0.5, 0.8333, 0.1625], ["Si", 0.5, 0.3333, 0.1625], ["Si", 0.6667, 0.6667, 0.1625], ["Si", 0.8333, 0.0, 0.1625], ["Si", 0.6667, 0.1667, 0.1625], ["Si", 0.8333, 0.5, 0.1625], ["Si", 0.0, 0.8333, 0.1625], ["Si", 0.0, 0.3333, 0.1625], ["C", 1.0, 0.5, 0.1759], ["C", 0.1667, 0.8333, 0.1759], ["C", 0.0, 0.0, 0.1759], ["C", 0.1667, 0.3333, 0.1759], ["C", 0.3333, 0.6667, 0.1759], ["C", 0.3333, 0.1667, 0.1759], ["C", 0.5, 0.5, 0.1759], ["C", 0.6667, 0.8333, 0.1759], ["C", 0.5, 1.0, 0.1759], ["C", 0.6667, 0.3333, 0.1759], ["C", 0.8333, 0.6667, 0.1759], ["C", 0.8333, 0.1667, 0.1759], ["Si", 1.0, 0.5, 0.2167], ["Si", 0.1667, 0.8333, 0.2167], ["Si", 0.0, 0.0, 0.2167], ["Si", 0.1667, 0.3333, 0.2167], ["Si", 0.3333, 0.6667, 0.2167], ["Si", 0.3333, 0.1667, 0.2167], ["Si", 0.5, 0.5, 0.2167], ["Si", 0.6667, 0.8333, 0.2167], ["Si", 0.5, 1.0, 0.2167], ["Si", 0.6667, 0.3333, 0.2167], ["Si", 0.8333, 0.6667, 0.2167], ["Si", 0.8333, 0.1667, 0.2167], ["C", 0.1667, 0.6667, 0.2302], ["C", 0.3333, 0.0, 0.2302], ["C", 0.1667, 0.1667, 0.2302], ["C", 0.3333, 0.5, 0.2302], ["C", 0.5, 0.8333, 0.2302], ["C", 0.5, 0.3333, 0.2302], ["C", 0.6667, 0.6667, 0.2302], ["C", 0.8333, 0.0, 0.2302], ["C", 0.6667, 0.1667, 0.2302], ["C", 0.8333, 0.5, 0.2302], ["C", 0.0, 0.8333, 0.2302], ["C", 0.0, 0.3333, 0.2302], ["H", 0.1667, 0.6667, 0.2533], ["H", 0.3333, 0.0, 0.2533], ["H", 0.1667, 0.1667, 0.2533], ["H", 0.3333, 0.5, 0.2533], ["H", 0.5, 0.8333, 0.2533], ["H", 0.5, 0.3333, 0.2533], ["H", 0.6667, 0.6667, 0.2533], ["H", 0.8333, 0.0, 0.2533], ["H", 0.6667, 0.1667, 0.2533], ["H", 0.8333, 0.5, 0.2533], ["H", 0.0, 0.8333, 0.2533], ["H", 0.0, 0.3333, 0.2533], ["Ta", 0.6743, 0.0483, 0.7795], ["O", 0.8706, 0.6815, 0.6261], ["O", 0.9994, 0.1337, 0.6771], ["O", 0.3372, 0.1944, 0.6221], ["O", 0.9855, 0.6818, 0.9089], ["Ta", 0.8258, 0.5855, 0.772], ["O", 0.5898, 0.6192, 0.7086], ["O", 0.8119, 0.9977, 0.804], ["O", 0.9435, 0.8421, 0.8566], ["Ti", 0.9548, 0.9622, 0.6619], ["O", 0.7929, 0.8463, 0.9119], ["O", 0.2389, 0.5404, 0.7827], ["O", 0.5776, 0.3322, 0.7191], ["O", 0.644, 0.978, 0.9159], ["Ti", 0.2763, 0.999, 0.6801], ["O", 0.4973, 0.0203, 0.9639], ["O", 0.8331, 0.2291, 0.7868], ["O", 0.6937, 0.9429, 0.7472], ["O", 0.9434, 0.5946, 0.6808], ["O", 0.4425, 0.8434, 0.871], ["O", 0.75, 0.6262, 0.8084], ["O", 0.7807, 0.8121, 0.6728], ["N", 0.6348, 0.3005, 0.6277], ["Ta", 0.606, 0.652, 0.6579], ["O", 0.8024, 0.7356, 0.7538], ["O", 0.8131, 0.149, 0.9661], ["O", 0.3375, 0.2449, 0.8658], ["O", 0.0209, 0.539, 0.6252], ["Ti", 0.6022, 0.5603, 0.833], ["Ta", 0.1648, 0.0739, 0.8604], ["Ti", 0.1308, 0.5733, 0.806], ["Ti", 0.1379, 0.1906, 0.9348], ["O", 0.6491, 0.3229, 0.9661], ["Ta", 0.4983, 0.943, 0.7202], ["O", 0.635, 0.308, 0.9118], ["Ti", 0.8177, 0.9209, 0.8401], ["O", 0.4969, 0.5052, 0.9645], ["O", 0.3299, 0.6885, 0.6225], ["Ta", 0.7631, 0.4471, 0.6976], ["N", 0.39, 0.4231, 0.6738], ["Ta", 0.7953, 0.0071, 0.9386], ["O", 0.5136, 0.9906, 0.6248], ["Ta", 0.6257, 0.7325, 0.7413], ["O", 0.1323, 0.2578, 0.7845], ["O", 0.9897, 0.9962, 0.6241], ["Ta", 0.399, 0.9189, 0.8401], ["O", 0.3172, 0.4381, 0.7364], ["Ta", 0.5006, 0.1719, 0.9415], ["N", 0.103, 0.0157, 0.9011], ["Ta", 0.9874, 0.214, 0.8099], ["Ti", 0.1694, 0.2974, 0.6652], ["O", 0.6551, 0.4881, 0.6694], ["N", 0.4394, 0.7453, 0.7262], ["O", 0.7654, 0.2893, 0.6824], ["O", 0.758, 0.9965, 0.8639], ["Ta", 0.3557, 0.5452, 0.7015], ["Ti", 0.665, 0.171, 0.6491], ["O", 0.9943, 0.4962, 0.9652], ["Ti", 0.531, 0.2584, 0.7542], ["O", 0.673, 0.3919, 0.7771], ["O", 0.1665, 0.4446, 0.6862], ["Ta", 0.0005, 0.6558, 0.9479], ["Ti", 0.3788, 0.5289, 0.9384], ["O", 0.6219, 0.4413, 0.8592], ["O", 0.3212, 0.6373, 0.9634], ["O", 0.07, 0.8831, 0.6718], ["O", 0.4692, 0.1377, 0.6675], ["O", 0.3432, 0.1727, 0.9636], ["N", 0.5569, 0.0895, 0.7539], ["O", 0.3907, 0.1032, 0.9077], ["O", 0.3319, 0.9674, 0.7151], ["N", 0.0322, 0.1107, 0.8393], ["O", 0.6428, 0.731, 0.8526], ["N", 0.4661, 0.6984, 0.6704], ["O", 0.9994, 0.0171, 0.9634], ["O", 0.2574, 0.808, 0.6671], ["O", 0.426, 0.4607, 0.8154], ["O", 0.5705, 0.9804, 0.6826], ["O", 0.9704, 0.159, 0.92], ["O", 0.5213, 0.4969, 0.6247], ["Ta", 0.4596, 0.3043, 0.6527], ["O", 0.2466, 0.9697, 0.8433], ["O", 0.1676, 0.8483, 0.6212], ["Ti", 0.5864, 0.8133, 0.8886], ["O", 0.2832, 0.347, 0.9182], ["O", 0.2557, 0.7349, 0.8258], ["O", 0.1676, 0.324, 0.9655], ["O", 0.5344, 0.1289, 0.8535], ["Ta", 0.037, 0.6964, 0.6475], ["Ta", 0.5203, 0.2571, 0.8776], ["O", 0.3785, 0.2675, 0.7693], ["O", 0.6414, 0.7898, 0.6251], ["O", 0.6895, 0.8488, 0.9655], ["Ta", 0.9438, 0.8321, 0.8958], ["O", 0.1533, 0.8163, 0.9649], ["O", 0.8497, 0.6637, 0.9653], ["O", 0.5229, 0.6106, 0.7704], ["O", 0.0007, 0.6153, 0.7876], ["N", 0.4843, 0.6568, 0.9103], ["O", 0.1627, 0.3279, 0.6267], ["Ta", 0.3355, 0.4202, 0.777], ["O", 0.8494, 0.5232, 0.7344], ["Ti", 0.4218, 0.821, 0.6506], ["O", 0.256, 0.1626, 0.6741], ["O", 0.8062, 0.1658, 0.6263], ["O", 0.0418, 0.3967, 0.8259], ["O", 0.5326, 0.9599, 0.8093]]}, "definitions": "The barrier for holes is the channel's valence edge less the insulator's, and that for electrons is the insulator's conduction edge less the channel's. By our own rule, the glass's valence edge passes over one filled level for every 20 anions, which in oxides usually puts it 0.2 to 0.7 eV under the highest, and with nitrogen can put it further. Its conduction edge passes over up to as many empty levels that are spread over fewer than ten atoms.", "notes_on_the_results": {"known_limit": "Against 12 measured cases on GaN and SiC, ten of this method's conduction edges were within about 0.8 eV, as often high as low. MgO's was about 3 eV too low, and that of an oxide of Al and Ti 1.5 eV too high. So a change in the barrier for electrons between insulators was no better than predicting none. "}, "run_times": ["r²SCAN and HSE06 on the channel's crystal (8 atoms): 8 s on 16 vCPUs (Intel Xeon).", "melt, quench and vibrations of the glass with PET-MAD, 6 runs (102 atoms): 903 to 2,174 s each on 4 vCPUs (AMD EPYC, Intel Xeon).", "r²SCAN relaxation of the glass in the DFT code, 6 runs (102 atoms): 172 to 841 s each on 16 vCPUs (AMD EPYC, Intel Xeon).", "levels of the glass in the DFT code, once with HSE06 and twice with dielectric-dependent PBE0, 6 runs (102 atoms): 287 to 978 s each on 16 vCPUs (AMD EPYC, Intel Xeon).", "melt and quench of the insulator on the channel with PET-MAD, 10 runs (275 atoms): 921 to 2,234 s each on 16 vCPUs (AMD EPYC, Intel Xeon).", "r²SCAN relaxation of the stack in the DFT code, 10 runs (371 atoms): 203 to 427 s each on 16 vCPUs (AMD EPYC, Intel Xeon)."]}